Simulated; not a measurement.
{"fragment": "CHC", "formula": "C2H", "covered_by": "Al*, 16 in the cell, or 15.6 a nm²", "face": "IrAl(110)", "about": "Part of a network of reactions for the thermal atomic layer deposition of IrAl on itself. The slab was cut from the crystal at rev-vdW-DF2's lattice (a = 3.006 Å), and is 6.5 Å thick, with its lowest 50% of atoms held and Al and Ir outermost. In rev-vdW-DF2 it had the lowest surface energy, by only 1 to 3%, of 8 endings of 5 low-index faces that aren't polar, each in its smallest cell, at chemical potentials midway between those of the film's equilibria with its two neighbouring solids. In rev-vdW-DF2's tests of this slab with Cl, CO and an adatom, a finer k-mesh than the energies' moved an energy of adsorption by up to 0.04 eV (2.2%), a wider cell (where the site was the same) by 0.02 eV (1.0%), and more held layers by 0.08 eV (4.1%), where the percentages are of those energies' mean size.", "method": "Plane-wave PAW DFT in our DFT code. rev-vdW-DF2 made the structures and vibrations, from starts that learned potentials proposed, and r²SCAN+rVV10, optB88-vdW and RPBE are single points on those structures. optB88-vdW is close kin to rev-vdW-DF2, so their agreement shows little. RPBE has no dispersion, so it binds large fragments too weakly, to the slab and to each other. A star marks what is adsorbed. Energies are electronic, with no zero-point energy unless they say so. PET-MAD ran with D3 dispersion. The slab is Al32Ir32, with its lowest 32 atoms held, in a cell of 1.02 nm² by 25 Å, with a dipole correction. Its k-mesh is 2×2 shifted for structures and 3×3 for energies, which are extrapolated from a Gaussian smearing of 0.2 eV. Each energy had a search for lower electronic states. rev-vdW-DF2's also tested for a magnet, and the other methods have spin only where it found one. In a bond or a structure the slab's atoms are marked (s) and the layer's (l), and z is from the slab's highest atom under the layer alone. Atoms count as bonded within 1.22 times the sum of their covalent radii plus 0.1 Å, and hollows of different stacking aren't told apart. Wavenumbers are with the slab held still, so by the reduced mass the stretch of a bond to one of its atoms is too low, by up to about half where that atom is much the lighter. The layer is held still too, so the stretch of a heavy atom's bond to one of its light atoms can be several times too low. The layer serves as the surface. Its atoms stay near their places in the lowest arrangement found in which all touch the slab, and none of the slab's moves by over about 1.8 Å. Each energy is taken against that layer alone. Whatever the equation names is added to the whole layer. Whether such a layer would form, or last at a process's temperature, isn't tested here.", "the_layer_alone_in_rev-vdW-DF2": {"copies_by_their_bonds": {"Al to 1 Al and 2 Ir": 8, "Al to 2 Al and 1 Ir": 8}, "contacts_of_bonding_length_between_copies": {"Al–Al": 48}}, "known_errors": ["Against 9 binding energies of H, O and small molecules on Ru, Rh and Ir, derived from measurements, the mean absolute error was 0.33 eV (29% of the mean size) in rev-vdW-DF2, 0.49 (43%) in r²SCAN+rVV10, 0.33 (29%) in optB88-vdW and 0.29 (25%) in RPBE. In rev-vdW-DF2, all of them were too strong. RPBE's error is mostly that of NH₃ and two alkanes, which it binds too weakly or not at all. In rev-vdW-DF2, 7 differences between them of over 0.2 eV (0.61 on average) were 25% off, and 100% had the right sign. So rev-vdW-DF2 missed our pass mark (0.2 eV and 25%, with differences under 50% off and 85% right in sign). Trends between faces are barely tested. No measured case had a halogen, a precursor or a large ligand, or was on Mo or a compound.", "That check is of clean faces. Among spectators only two values were checked, water's binding among O on Ru and CO's barrier to burning among O on Rh (with 0.44 of a layer, against the measured 0.5), and the mean absolute error was 0.18 eV (20% of the mean size) in rev-vdW-DF2, 0.33 (37%) in r²SCAN+rVV10, 0.18 (21%) in optB88-vdW and 0.27 (30%) in RPBE. These are too few for a pass.", "A lower arrangement may exist. A fragment that is no step's reactant has seldom had such a start.", "Of 161 random states and tops on covered faces, a search twice as long from another seed found one lower by over 0.1 eV for 29 (18%), by 1.12 eV at most, and only a higher one for 25. It found one for 1 of the 2 that had none.", "In 14 random cases with no spin in the narrower cells, VASP's r²SCAN+rVV10 gave the saddles' heights over their two ends within 0.008 eV of this program's on average (1.0% of their mean size), and 0.04 eV at worst."], "search": "The learned potential PET-MAD relaxed 40 starts, and then 16 changes to the lowest. Another learned potential relaxed the lowest again, with more starts. DFT relaxed 3 of the proposed structures.", "reaction": "2 CH4(g) → CHC* + 3.5 H2(g)", "its_energy_eV": {"covered": {"rev-vdW-DF2": 3.43, "r²SCAN+rVV10": 3.59, "optB88-vdW": 3.34, "RPBE": 4.15, "range": "0.81 eV, 22% of their mean size (0.25 eV without RPBE)", "signs": "agree"}, "clean": {"rev-vdW-DF2": 2.89, "r²SCAN+rVV10": 3.02, "optB88-vdW": 2.96, "RPBE": 3.54}}, "rise_from_the_clean_face_eV": {"rev-vdW-DF2": 0.54, "r²SCAN+rVV10": 0.57, "optB88-vdW": 0.39, "RPBE": 0.61, "range": "0.22 eV, 42% of their mean size (0.18 eV without RPBE)", "signs": "agree"}, "in_rev-vdW-DF2": {"bonded": "C to 3 Al (×2)", "bonded_on_the_clean_face": "C to 2 Al and 1 Ir (×2)", "bonds_to_the_slab_Å": {"C1–Al(l)": [1.86, 2.01, 2.01], "C2–Al(l)": [1.99, 2.17, 2.17]}, "own_bonds_Å": {"C1–C2": 1.44, "C2–H3": 1.1}, "bader_charge_e": "not given, as its basins were doubtful", "work_function_eV": {"the_layer_alone": 4.38, "with_it": 4.24}, "wavenumbers_cm-1": "235 328 453 490 503 586 1049 1142 2951", "structure_Å": "C1 0.00 0.00 3.06; C2 -1.13 0.80 3.47; H3 -1.36 0.96 4.53; Al(l) -1.58 -0.97 2.28; Al(l) 0.39 1.81 2.28; Al(l) 1.28 -0.91 2.06; Al(l) -2.28 1.62 2.06"}, "run_times": ["a search for a fragment's layers with the learned potential PET-MAD (84 atoms): 885 s on 16 vCPUs (AMD EPYC).", "anneals by molecular dynamics, and relaxations with a learned potential, and not DFT (80 atoms): 128 s on one shared H100.", "relaxations with a learned potential, and not DFT, 2 runs (80 to 83 atoms): 1 to 17 s each on one shared H100.", "rev-vdW-DF2 relaxation of a slab in our DFT code, 7 runs (80 to 83 atoms): 30 to 168 s each on 16 vCPUs (AMD EPYC, Intel Xeon).", "rev-vdW-DF2 single point on a slab in our DFT code, with a search for lower electronic states, 5 runs (80 to 83 atoms): 15 to 249 s each on 16 vCPUs (AMD EPYC).", "a search for a fragment's poses with the learned potential PET-MAD (83 atoms): 124 s on 16 vCPUs (AMD EPYC).", "r²SCAN+rVV10 single point on a slab in our DFT code, with a search for lower electronic states, 2 runs (80 to 83 atoms): 114 to 155 s each on 16 vCPUs (AMD EPYC, Intel Xeon).", "optB88-vdW single point on a slab in our DFT code, with a search for lower electronic states, 2 runs (80 to 83 atoms): 30 to 67 s each on 16 vCPUs (AMD EPYC, Intel Xeon).", "RPBE single point on a slab in our DFT code, with a search for lower electronic states, 2 runs (80 to 83 atoms): 28 to 50 s each on 16 vCPUs (AMD EPYC, Intel Xeon).", "rev-vdW-DF2 force constants of an adsorbate by finite differences in our DFT code (83 atoms): 259 s on 16 vCPUs (Intel Xeon)."]}